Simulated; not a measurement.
{"formula": "Zr2Pd4Au3", "space_group": "C2/m", "property": "electric field gradients and quadrupole couplings", "method": {"name": "r²SCAN", "program": "our DFT code", "known_error": "These runs use's own PAW data, which differ from the ground state's."}, "notes": ["The gradients are for atoms at rest. Vzz is the tensor's principal value of largest size. A coupling is the size of eQVzz/h, for the isotope's tabulated quadrupole moment Q (Stone, IAEA, INDC(NDS)-0833, 2021). A site's number counts its element's sites in the structure's order.", "Spin–orbit coupling is left out, which can move the gradients at and beside Au. In our tests it moved some heavy elements' by next to nothing, and Bi's in Bi₂Se₃ by over half."], "caution": "Some of these results are doubtful; see the notes after them.", "structure": {"cell": {"a": 9.041, "b": 4.05, "c": 8.675, "beta": 107.36}, "sites": [["Zr", "4i", 0.3304, 0, 0.7773], ["Pd", "4i", 0.0019, 0, 0.3262], ["Pd", "4i", 0.3334, 0, 0.1076], ["Au", "2a", 0, 0, 0], ["Au", "4i", 0.3354, 0, 0.4421]], "relaxed_in": "r²SCAN", "starting_structure": "a calculated one from the Alexandria database"}, "values": {"sites": {"Zr": {"Vzz_1e21_V_per_m2": 1.8, "asymmetry": 0.23, "isotope": "91Zr", "quadrupole_coupling_size_MHz": 7.65, "highest_NQR_line_MHz": 2.27}, "Pd1": {"Vzz_1e21_V_per_m2": 3.71, "asymmetry": 0.87, "isotope": "105Pd", "quadrupole_coupling_size_MHz": 59.2, "highest_NQR_line_MHz": 16.0}, "Pd2": {"Vzz_1e21_V_per_m2": 3.78, "asymmetry": 0.22, "isotope": "105Pd", "quadrupole_coupling_size_MHz": 60.4, "highest_NQR_line_MHz": 17.9}, "Au1": {"Vzz_1e21_V_per_m2": -24.2, "asymmetry": 0.21, "Vzz_axis": "at 43° to its shortest bond (to Pd)", "isotope": "197Au", "quadrupole_coupling_size_MHz": 321, "highest_NQR_line_MHz": 161}, "Au2": {"Vzz_1e21_V_per_m2": -9.01, "asymmetry": 0.12, "Vzz_axis": "along a", "isotope": "197Au", "quadrupole_coupling_size_MHz": 119, "highest_NQR_line_MHz": 59.7}}}, "ground_state": {"method": "r²SCAN", "program": "our DFT code", "energy_above_hull_meV_per_atom": 7, "magnetic_order": "none"}, "notes_on_the_results": {"notes": ["By Löwdin's projections in our DFT code, Au1's d orbitals hold 9.61 electrons, and dxy + dx²−y² − (dxz + dyz)/2 − dz² is −0.06, with z along the axis of Vzz; Au2's d orbitals hold 9.62 electrons, and dxy + dx²−y² − (dxz + dyz)/2 − dz² is −0.03, with z along the axis of Vzz. These counts move charge from anions to cations, so they compare only between sites with like neighbours, and to about 0.03 electron. A positive imbalance makes Vzz more positive, but uneven p orbitals, which aren't counted, often outweigh it.", "The gradient at Pd1 and Pd2 is what is left of large parts that cancel. In our repeats of gradients over 0.3 × 10²¹ V/m² that passed our other checks, our DFT code's and VASP's sizes differed by over a quarter at 3 of 36 sites of Pd.", "The gradient at Au1 and Au2 is less sure than the known error says. Those of linear gold(I) were 11 to 38% too small, and those of square-planar gold(III) up to 1.9 mm/s off, most of all where the measured one is near zero.", "At Zr, Pd1 and Pd2, a coarser mesh of k-points may change the gradient by up to a quarter, or by 0.04 × 10²¹ V/m² where it is small.", "Where the asymmetry is near 1, Vzz's sign and axis say little."]}, "run_times": {"this_property": ["Our DFT code, r²SCAN single point with electric field gradients (9 atoms, 2,560 k-points): 2.0 min on 16 vCPUs (Intel Xeon).", "Our DFT code, r²SCAN single point with electric field gradients on a coarser k-mesh as a check (9 atoms, 1,296 k-points): 2.8 min on 4 vCPUs (Intel Xeon).", "Our DFT code, r²SCAN single point (9 atoms, 576 k-points): 16 s on 16 vCPUs (AMD EPYC).", "Together these used 48 vCPU-minutes."]}}